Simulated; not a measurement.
{"material": "amorphous Y₀.₉Si₀.₁O₁.₅₅ on monolayer MoS₂", "family": "amorphous insulators on monolayer channels", "design": {"channel": "MoS2", "host": "Y", "guest": "Si", "share": 0.1, "nitrogen": 0}, "what": "one periodic stack of partly crystallised Y₀.₉Si₀.₁O₁.₅₅ and monolayer MoS₂, with two interfaces", "formula": "Mo12Y38H8O69S24Si4", "method": "A stack is periodic, with one perfect trigonal prismatic sheet of 12 formula units between the two faces of a film of the insulator. The film was melted and quenched alone by the learned potential PET-MAD, with every mass set to 25 u, and four hydrogens on each face, which extra anions balance (two H₂O in an oxide). Restraints kept it within 21 Å, the anions apart, and each hydrogen on an anion near its face. That potential, with D3's dispersion, laid the sheet on the film and set the stack's height. Then r²SCAN+rVV10 relaxed its atoms for up to about eight steps at Γ, and r²SCAN at one other k-point lined up the sheet and the film's middle by the potentials at their atoms. The insulator's edges are medians over 6 cells of the glass alone, which PET-MAD quenched and r²SCAN relaxed. They are from PBE0 with 1/ε∞ of exact exchange, in one snapshot of PET-MAD's zero-point and 300 K vibrations. The sheet is cut from the 2H crystal, as r²SCAN+rVV10 relaxes that. Its edges are the free sheet's in HSE06, each moved as spin–orbit coupling moves r²SCAN's. The code is our DFT code, but for the crystal, the spin–orbit shifts and the glass's ε∞, which are VASP's.", "check_against_measurements": {"summary": "This method failed its check, against 20 barriers for holes by photoemission on MoS₂ and WS₂ of one or more layers. A change of insulator was 1.31 eV off (root mean square), where 0.5 was allowed and predicting no change gives 1.28. The values were 1.0 eV off, and the worst, one each of TiO₂ and ZnO, 2.5 eV. Three changes of channel on silica were 0.95 eV off, against 0.57. Six conduction edges by internal photoemission were from 0.4 eV too low to 1.4 eV too high. These figures are from before hydrogen was tethered to the anions in the melt. The channel's gap, which the barrier for electrons subtracts, is unchecked, as are the density, the permittivity and the bonds.", "properties": {}}, "caveats": ["The barriers rest on the dipoles of the film's faces, which the potential and the assumed amount of hydrogen set, and the standard errors leave that out. The potential feels no long-range field, and nothing keeps a film unpolarised. So a stack's barriers are for the film's middle, between faces whose own can differ by 2 eV. An insulator that is grown on a sheet may meet it quite differently, and its screening of the sheet's gap isn't included.", "A stack has a gap if r²SCAN gives it over 0.3 eV at its one k-point. The others are averaged in, and the mean is unsound if they are the majority.", "By our own rule, a cell is partly crystallised if its cations' strongest Bragg peak is over half a perfect crystal's. Glassy ones have 0.15 to 0.4 of it, and some lie between.", "The hybrid's gaps of these glasses can miss those of real films by about 2 eV either way. Silica's is 9.9 eV against a measured 8.9 (Afanas'ev and Stesmans, 2000).", "The quick quench leaves defects in some films, such as molecules of water, or silicon with under four anions."], "this_stack": {"electron_barrier_ev": 4.015, "hole_barrier_ev": -0.077, "r2scan_gap_at_one_k_point_ev": 0.742}, "mean_of_all_stacks": {"electron_barrier_ev": 3.695, "hole_barrier_ev": 0.24, "percent_with_a_gap": 100.0}, "partly_crystallised": true, "strongest_bragg_peak_of_the_cations": 0.501, "closest_pair_across_without_hydrogen": {"atoms": "S–O", "angstrom": 3.04}, "hydrogens_on_no_anion": 0, "oxygens_with_two_or_more_hydrogens": 0, "silicons_with_under_four_anions": 0, "quench_ps": 14.4, "structure_from_learned_potential": {"lattice_angstrom": [[11.0, 0.0, 0.0], [-5.5, 9.526, 0.0], [0.0, 0.0, 24.953]], "sites_fractional": [["Mo", 0.1623, 0.6763, 0.0431], ["S", 0.8295, 0.342, 0.9802], ["S", 0.8299, 0.345, 0.105], ["Mo", 0.3292, 0.0096, 0.0457], ["S", 0.9978, 0.6801, 0.9807], ["S", 0.9952, 0.6749, 0.1053], ["Mo", 0.1619, 0.1798, 0.0458], ["S", 0.8308, 0.8449, 0.9815], ["S", 0.8288, 0.8447, 0.1055], ["Mo", 0.3292, 0.5109, 0.0437], ["S", 0.9972, 0.1776, 0.9815], ["S", 0.9943, 0.1787, 0.1067], ["Mo", 0.4969, 0.843, 0.0439], ["S", 0.1629, 0.5102, 0.981], ["S", 0.1623, 0.5109, 0.1055], ["Mo", 0.4956, 0.3437, 0.0439], ["S", 0.1617, 0.0136, 0.9862], ["S", 0.1618, 0.0105, 0.1077], ["Mo", 0.6624, 0.6771, 0.0432], ["S", 0.3269, 0.3429, 0.9824], ["S", 0.3311, 0.3468, 0.107], ["Mo", 0.83, 0.0115, 0.0437], ["S", 0.4952, 0.677, 0.981], ["S", 0.4962, 0.677, 0.1059], ["Mo", 0.6632, 0.1757, 0.0436], ["S", 0.3304, 0.8449, 0.9823], ["S", 0.3287, 0.8409, 0.1064], ["Mo", 0.8299, 0.5105, 0.042], ["S", 0.494, 0.1736, 0.9829], ["S", 0.498, 0.1782, 0.1067], ["Mo", 0.9949, 0.843, 0.0447], ["S", 0.6617, 0.51, 0.9807], ["S", 0.6645, 0.5106, 0.1051], ["Mo", 0.9967, 0.3437, 0.0432], ["S", 0.6626, 0.0091, 0.9814], ["S", 0.6628, 0.0102, 0.1061], ["O", 0.8421, 0.5223, 0.8557], ["O", 0.0547, 0.9618, 0.4929], ["O", 0.7201, 0.1901, 0.4451], ["O", 0.9485, 0.3092, 0.5574], ["Y", 0.747, 0.8951, 0.356], ["Y", 0.6229, 0.982, 0.4888], ["Y", 0.9555, 0.6588, 0.489], ["O", 0.2981, 0.0936, 0.5809], ["O", 0.2227, 0.9599, 0.8772], ["O", 0.5463, 0.4809, 0.4846], ["O", 0.5226, 0.7087, 0.4889], ["Y", 0.5212, 0.0505, 0.6161], ["Y", 0.0198, 0.9344, 0.5832], ["O", 0.1512, 0.0765, 0.7501], ["O", 0.5843, 0.9139, 0.6822], ["O", 0.9546, 0.9721, 0.3981], ["Y", 0.2755, 0.9933, 0.4916], ["Y", 0.384, 0.8782, 0.375], ["Y", 0.0224, 0.7403, 0.8429], ["O", 0.3207, 0.3608, 0.3829], ["O", 0.2458, 0.5833, 0.5821], ["O", 0.2072, 0.7144, 0.8432], ["O", 0.0205, 0.2398, 0.6984], ["O", 0.1759, 0.1006, 0.3213], ["O", 0.0511, 0.7539, 0.7574], ["Y", 0.8506, 0.3316, 0.8365], ["O", 0.7378, 0.1922, 0.6505], ["O", 0.6093, 0.1584, 0.542], ["O", 0.0956, 0.5542, 0.4631], ["Y", 0.5808, 0.0666, 0.7541], ["O", 0.9666, 0.3339, 0.3848], ["O", 0.3402, 0.5723, 0.7293], ["Si", 0.6235, 0.6485, 0.4687], ["O", 0.7555, 0.5134, 0.6643], ["O", 0.0213, 0.4569, 0.7803], ["Y", 0.0701, 0.8742, 0.3463], ["O", 0.7704, 0.7094, 0.5016], ["Y", 0.7375, 0.2, 0.3585], ["O", 0.6846, 0.6698, 0.2087], ["O", 0.4022, 0.9034, 0.4647], ["Y", 0.6085, 0.2994, 0.4763], ["O", 0.0709, 0.8476, 0.6521], ["O", 0.1844, 0.7668, 0.3258], ["O", 0.1911, 0.4479, 0.3074], ["O", 0.4627, 0.122, 0.6892], ["O", 0.8202, 0.9014, 0.7271], ["O", 0.2532, 0.9747, 0.401], ["Y", 0.0722, 0.2178, 0.3511], ["O", 0.8111, 0.1561, 0.779], ["O", 0.6978, 0.3267, 0.7657], ["Y", 0.0875, 0.5636, 0.3698], ["O", 0.3181, 0.286, 0.6588], ["Y", 0.9588, 0.0694, 0.7835], ["O", 0.6912, 0.6294, 0.7667], ["Y", 0.8202, 0.0211, 0.6565], ["O", 0.8165, 0.8232, 0.6218], ["Si", 0.6699, 0.6754, 0.2731], ["O", 0.6184, 0.1379, 0.8589], ["O", 0.5303, 0.3471, 0.5966], ["O", 0.4758, 0.3071, 0.8757], ["Y", 0.4232, 0.7117, 0.636], ["Y", 0.2865, 0.158, 0.8242], ["Y", 0.9382, 0.3197, 0.4726], ["O", 0.0841, 0.2062, 0.4513], ["O", 0.4852, 0.8655, 0.5693], ["O", 0.4317, 0.3391, 0.7685], ["Y", 0.2078, 0.6556, 0.7599], ["Y", 0.689, 0.609, 0.5914], ["Y", 0.1077, 0.338, 0.6103], ["O", 0.4946, 0.0889, 0.3215], ["O", 0.8541, 0.1015, 0.3215], ["O", 0.8374, 0.0171, 0.4851], ["Si", 0.9787, 0.034, 0.4594], ["Y", 0.1107, 0.6835, 0.6149], ["Y", 0.8689, 0.7299, 0.7038], ["O", 0.5841, 0.7518, 0.2946], ["Y", 0.8107, 0.3782, 0.5892], ["Y", 0.3746, 0.1913, 0.3662], ["O", 0.6132, 0.3277, 0.3872], ["O", 0.9018, 0.6234, 0.5765], ["O", 0.503, 0.8511, 0.7951], ["O", 0.9444, 0.9067, 0.8458], ["O", 0.6376, 0.6607, 0.4026], ["O", 0.8193, 0.4364, 0.5002], ["Y", 0.5789, 0.7381, 0.7419], ["Y", 0.6374, 0.455, 0.8168], ["Y", 0.4149, 0.563, 0.3444], ["O", 0.9482, 0.6641, 0.3977], ["Y", 0.3985, 0.9039, 0.8578], ["O", 0.5797, 0.517, 0.2973], ["Y", 0.8891, 0.3402, 0.7134], ["O", 0.1646, 0.7871, 0.5331], ["O", 0.284, 0.3275, 0.5593], ["Y", 0.3151, 0.3539, 0.4718], ["O", 0.1493, 0.2521, 0.8178], ["Si", 0.3556, 0.2594, 0.5974], ["Y", 0.3049, 0.6939, 0.5021], ["Y", 0.7423, 0.5395, 0.3586], ["O", 0.3688, 0.0117, 0.7894], ["O", 0.3211, 0.656, 0.3927], ["O", 0.8218, 0.7516, 0.3057], ["O", 0.5559, 0.6231, 0.656], ["O", 0.3787, 0.2059, 0.4604], ["O", 0.6111, 0.9571, 0.3901], ["Y", 0.2384, 0.3385, 0.7372], ["Y", 0.5464, 0.3554, 0.693], ["O", 0.8533, 0.4407, 0.3141], ["O", 0.2779, 0.7803, 0.6792], ["Y", 0.2368, 0.9629, 0.7115], ["O", 0.0039, 0.47, 0.6465], ["O", 0.0044, 0.1071, 0.6042], ["H", 0.7331, 0.7564, 0.1891], ["H", 0.862, 0.4491, 0.2758], ["H", 0.4732, 0.0662, 0.2842], ["H", 0.1715, 0.4571, 0.2706], ["H", 0.5717, 0.1878, 0.8717], ["H", 0.1988, 0.9715, 0.9134], ["H", 0.4693, 0.3213, 0.9132], ["H", 0.906, 0.9088, 0.8802]]}, "structure_after_r2scan": {"lattice_angstrom": [[11.0, 0.0, 0.0], [-5.5, 9.526, 0.0], [0.0, 0.0, 24.953]], "sites_fractional": [["Mo", 0.1708, 0.7032, 0.0472], ["S", 0.8371, 0.3683, 0.9846], ["S", 0.838, 0.3712, 0.1101], ["Mo", 0.3381, 0.0368, 0.0489], ["S", 0.0046, 0.7043, 0.9843], ["S", 0.0036, 0.7021, 0.1099], ["Mo", 0.1707, 0.2047, 0.0492], ["S", 0.8376, 0.8701, 0.9853], ["S", 0.838, 0.8704, 0.1098], ["Mo", 0.3378, 0.5376, 0.0481], ["S", 0.005, 0.2037, 0.9855], ["S", 0.0035, 0.2044, 0.1111], ["Mo", 0.5053, 0.8699, 0.0481], ["S", 0.1713, 0.5366, 0.9849], ["S", 0.1707, 0.5375, 0.1104], ["Mo", 0.5045, 0.3696, 0.0483], ["S", 0.1714, 0.0396, 0.9877], ["S", 0.1704, 0.0363, 0.1114], ["Mo", 0.6707, 0.7026, 0.0478], ["S", 0.3366, 0.37, 0.9863], ["S", 0.3388, 0.3717, 0.1112], ["Mo", 0.8381, 0.0373, 0.048], ["S", 0.5043, 0.7033, 0.9852], ["S", 0.505, 0.7033, 0.1107], ["Mo", 0.6713, 0.2027, 0.0482], ["S", 0.3394, 0.8714, 0.9854], ["S", 0.3373, 0.8685, 0.1106], ["Mo", 0.8373, 0.5364, 0.0467], ["S", 0.5043, 0.2015, 0.9865], ["S", 0.5053, 0.2035, 0.1113], ["Mo", 0.0043, 0.8698, 0.048], ["S", 0.6696, 0.5358, 0.9847], ["S", 0.672, 0.5364, 0.11], ["Mo", 0.0045, 0.3704, 0.0478], ["S", 0.6718, 0.0365, 0.9855], ["S", 0.6715, 0.0364, 0.1109], ["O", 0.8351, 0.5115, 0.856], ["O", 0.052, 0.9542, 0.4914], ["O", 0.7258, 0.1883, 0.4434], ["O", 0.9399, 0.2911, 0.5541], ["Y", 0.7531, 0.893, 0.367], ["Y", 0.6222, 0.9798, 0.4852], ["Y", 0.9549, 0.6522, 0.4873], ["O", 0.3015, 0.081, 0.5799], ["O", 0.2116, 0.9524, 0.8763], ["O", 0.5465, 0.472, 0.488], ["O", 0.5174, 0.6957, 0.4884], ["Y", 0.5115, 0.0422, 0.6111], ["Y", 0.0092, 0.9136, 0.5808], ["O", 0.1458, 0.0612, 0.7499], ["O", 0.5784, 0.8969, 0.6824], ["O", 0.9821, 0.9827, 0.393], ["Y", 0.2733, 0.986, 0.4891], ["Y", 0.385, 0.8735, 0.3726], ["Y", 0.0146, 0.7284, 0.84], ["O", 0.319, 0.3543, 0.3832], ["O", 0.2409, 0.5699, 0.5799], ["O", 0.203, 0.7088, 0.8425], ["O", 0.0141, 0.2235, 0.6968], ["O", 0.1859, 0.1012, 0.3159], ["O", 0.0476, 0.7414, 0.7556], ["Y", 0.8372, 0.3171, 0.8324], ["O", 0.7287, 0.1769, 0.65], ["O", 0.6095, 0.153, 0.5393], ["O", 0.0954, 0.5533, 0.461], ["Y", 0.5757, 0.0472, 0.7471], ["O", 0.9717, 0.3312, 0.3819], ["O", 0.334, 0.5606, 0.7289], ["Si", 0.6228, 0.6389, 0.4706], ["O", 0.7514, 0.5029, 0.665], ["O", 0.0131, 0.445, 0.7787], ["Y", 0.076, 0.8736, 0.3419], ["O", 0.77, 0.7017, 0.5035], ["Y", 0.7396, 0.1935, 0.3566], ["O", 0.6983, 0.7053, 0.2115], ["O", 0.4015, 0.8976, 0.4631], ["Y", 0.6094, 0.2942, 0.4737], ["O", 0.0655, 0.835, 0.6506], ["O", 0.1873, 0.7621, 0.3224], ["O", 0.198, 0.4458, 0.3052], ["O", 0.4565, 0.1068, 0.687], ["O", 0.8152, 0.8902, 0.7264], ["O", 0.256, 0.9709, 0.3982], ["Y", 0.0752, 0.2122, 0.3481], ["O", 0.8023, 0.1415, 0.7775], ["O", 0.6916, 0.3137, 0.7651], ["Y", 0.0893, 0.5609, 0.3674], ["O", 0.3121, 0.2686, 0.6582], ["Y", 0.9543, 0.0578, 0.782], ["O", 0.6909, 0.6231, 0.7684], ["Y", 0.814, 0.0053, 0.6547], ["O", 0.8098, 0.8075, 0.6221], ["Si", 0.6765, 0.6883, 0.2767], ["O", 0.6134, 0.1325, 0.8675], ["O", 0.5275, 0.3346, 0.5971], ["O", 0.4688, 0.305, 0.8764], ["Y", 0.4166, 0.6997, 0.6349], ["Y", 0.2859, 0.15, 0.821], ["Y", 0.9435, 0.3234, 0.4693], ["O", 0.0788, 0.2013, 0.4553], ["O", 0.4794, 0.856, 0.5684], ["O", 0.4286, 0.3298, 0.7667], ["Y", 0.2011, 0.6427, 0.7593], ["Y", 0.6831, 0.5931, 0.591], ["Y", 0.1004, 0.3211, 0.6069], ["O", 0.4968, 0.0859, 0.3193], ["O", 0.8544, 0.0907, 0.3237], ["O", 0.82, 0.9798, 0.4667], ["Si", 0.9824, 0.0281, 0.4556], ["Y", 0.105, 0.6692, 0.6133], ["Y", 0.8647, 0.7194, 0.7027], ["O", 0.5886, 0.7578, 0.3018], ["Y", 0.806, 0.3636, 0.5864], ["Y", 0.3766, 0.1871, 0.3645], ["O", 0.615, 0.3256, 0.3852], ["O", 0.8978, 0.6104, 0.576], ["O", 0.5003, 0.8423, 0.7947], ["O", 0.93, 0.8883, 0.8449], ["O", 0.6392, 0.6497, 0.4044], ["O", 0.8192, 0.4306, 0.4985], ["Y", 0.573, 0.7242, 0.7406], ["Y", 0.6318, 0.4446, 0.8153], ["Y", 0.4172, 0.5595, 0.3459], ["O", 0.9507, 0.6607, 0.3956], ["Y", 0.3954, 0.9004, 0.8545], ["O", 0.587, 0.5243, 0.2945], ["Y", 0.8847, 0.3269, 0.7107], ["O", 0.1615, 0.7805, 0.5326], ["O", 0.2794, 0.3105, 0.5586], ["Y", 0.3154, 0.3479, 0.472], ["O", 0.1465, 0.2406, 0.8158], ["Si", 0.3526, 0.245, 0.5969], ["Y", 0.3049, 0.6889, 0.5009], ["Y", 0.7458, 0.5369, 0.3564], ["O", 0.3686, 0.0045, 0.7874], ["O", 0.3213, 0.652, 0.3922], ["O", 0.828, 0.7578, 0.3086], ["O", 0.5488, 0.6095, 0.6557], ["O", 0.378, 0.1999, 0.4591], ["O", 0.6089, 0.9573, 0.3898], ["Y", 0.234, 0.3277, 0.7347], ["Y", 0.5435, 0.3403, 0.6919], ["O", 0.856, 0.4374, 0.3116], ["O", 0.2706, 0.7655, 0.6787], ["Y", 0.2314, 0.9495, 0.709], ["O", 0.9986, 0.4528, 0.6435], ["O", 0.9939, 0.089, 0.6006], ["H", 0.7619, 0.8008, 0.201], ["H", 0.8674, 0.4481, 0.2734], ["H", 0.472, 0.0632, 0.2822], ["H", 0.1826, 0.4604, 0.2685], ["H", 0.5709, 0.185, 0.8817], ["H", 0.1753, 0.9701, 0.9088], ["H", 0.4503, 0.3314, 0.9108], ["H", 0.8382, 0.8454, 0.8612]]}, "definitions": "The barrier for holes is the channel's valence edge less the insulator's, and that for electrons is the insulator's conduction edge less the channel's. By our own rule, the glass's valence edge passes over one filled level for every 20 anions, which in oxides usually puts it 0.2 to 0.7 eV under the highest, and with nitrogen can put it further. Its conduction edge passes over up to as many empty levels that are spread over fewer than ten atoms.", "run_times": ["r²SCAN and HSE06 on the channel in our DFT code, 2 runs (3 to 12 atoms): 8 to 30 s each on 16 vCPUs (AMD EPYC, Intel Xeon).", "melt, quench and vibrations of the glass with PET-MAD, 6 runs (102 atoms): 940 to 2,115 s each on 4 vCPUs (AMD EPYC, Intel Xeon).", "r²SCAN relaxation of the glass in our DFT code, 6 runs (102 atoms): 167 to 469 s each on 16 vCPUs (AMD EPYC, Intel Xeon).", "levels of the glass in our DFT code, once with HSE06 and twice with dielectric-dependent PBE0, 6 runs (102 atoms): 212 to 444 s each on 16 vCPUs (AMD EPYC, Intel Xeon).", "melt and quench of the film with PET-MAD, 16 runs (119 atoms): 603 to 2,166 s each on 4 vCPUs (AMD EPYC, Intel Xeon).", "relaxation of the sheet on the film with PET-MAD and D3, 16 runs (155 atoms): 311 to 675 s each on 4 vCPUs (AMD EPYC).", "r²SCAN+rVV10 relaxation of the stack in our DFT code, 16 runs (155 atoms): 56 to 250 s each on 16 vCPUs (AMD EPYC, Intel Xeon)."]}